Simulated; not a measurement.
{"molecule": "Zr(OMe)", "what": "The cross section and rate for the ionisation of methoxozirconium by electrons, with its polarisability, in the gas", "formula": "CH3OZr", "ligands": {"OMe": "methoxo"}, "about": "Each species is calculated as one molecule in vacuum, in its lowest form found. Molecules are chosen to fill series, and some have never been made.", "series": ["The ions of M(OMe), in the gas", "The ions of ZrX, in the gas", "The ions of Zr(MeCp)ₙ(OMe), in the gas", "The ions of ZrClₙ(OMe), in the gas", "The ions of Zr(OMe)ₙ, in the gas"], "method": {"structure": "The lowest form found of the neutral, a doublet, from starts that the learned potential OrbMol-v2 proposed. It was relaxed in ωB97X-D3(BJ), in PySCF.", "cross_section": "The binary-encounter-Bethe (BEB) model of Kim and Rudd (Phys. Rev. A 50, 3954), a formula with no fitted constant, on the binding and kinetic energies of Hartree–Fock orbitals from PySCF 2.15.1. Those are in def2-TZVP. The level with the largest share (83%) of the orbital that ωB97X-D3(BJ)'s ion lacks is moved to ωB97M-V's vertical ionisation energy, as is any that lies above that, and the others keep Hartree–Fock's energies, which are often too deep. The rates depend strongly on those levels, so they're rougher than the peak. It's the total over all the ions that a collision gives, but leaves out excitation followed by autoionisation. Orbitals of like energies are listed together. Atoms beyond Ne have that basis uncontracted, and SBKJC core potentials, after Huo and Kim (Chem. Phys. Lett. 319, 576). Ionisation from those cores is left out.", "on_G₀W₀'s_levels": "The same sum, on ωB97X-D3(BJ)'s orbitals in that basis, with their binding energies from PySCF's G₀W₀ (density-fitted, by analytic continuation), and with no level moved. Each estimates a band of the photoelectron spectrum, without spin–orbit coupling, though beyond about 20 eV a real band often breaks up into satellites. Levels that DFT puts deeper than 40 eV only keep DFT's energies, and are marked so. A level's make-up is Löwdin's, in the free atoms' orbitals. Each spin has levels of its own, which only roughly stand for the ion's multiplets.", "dipole_and_polarisability": "ωB97M-V without its VV10 term, in PySCF, with all electrons in x2c-TZVPPall and diffuse functions. The polarisability is the electronic part alone, from the dipole in small static fields."}, "checks_against_measurements": ["On 1 measured peak cross section of a transition metal's compound, BEB on Hartree–Fock's levels is off by 0.30 Å² (2.0%), but that is too few to judge. BEB on G₀W₀'s levels is off by 9.7%.", "The rates, and the cross sections away from the peak, aren't checked.", "On 23 measured first photoelectron bands of transition metals' compounds (mostly closed shells), G₀W₀ is off by a mean of 0.25 eV (2.6%) and at most 0.7 eV, which passes the limit of 5% that was set beforehand. Their deeper levels aren't checked.", "On 16 measured polarisabilities (of hydrides, halides, three metallocenes and OsO4), ωB97M-V is off by a mean of 0.31 Å³ (3.6%), which passes the limit of 6% that was set beforehand, as do its trends. It had no case like this one, so this counts as unchecked."], "doubts": ["Some of these results are doubtful; see the notes after them."], "vertical_ionisation_energy_eV": {"ωB97M-V": 6.05, "PBE0-D3(BJ)": 5.81, "r²SCAN-D4": 5.78, "B2GP-PLYP-D3(BJ)": 5.94, "CCSD(T)": 6.17}, "Hartree–Fock_orbitals_[binding_eV,kinetic_eV,electrons]": [[5.5, 7.3, 1, "moved to the ionisation energy"], [6.7, 16.5, 1], [9.0, 39.7, 1], [12.8, 49.4, 4], [17.2, 34.9, 4], [17.2, 54.1, 2], [25.0, 44.8, 2], [35.4, 69.4, 2], [40.0, 41.8, 2], [42.4, 41.9, 4], [68.7, 27.7, 2], [307.1, 436.0, 2], [559.5, 794.4, 2]], "BEB_cross_section_Å²": {"8 eV": 1.26, "10 eV": 2.57, "12 eV": 3.64, "15 eV": 4.99, "20 eV": 6.79, "30 eV": 8.93, "50 eV": 10.2, "70 eV": 10.2, "100 eV": 9.65, "200 eV": 7.46, "500 eV": 4.34, "1000 eV": 2.62}, "its_peak": {"eV": 60, "Å²": 10.3}, "BEB_rate_coefficient_for_Maxwellian_electrons_m³_per_s": {"kT = 2 eV": {"value": 2.8e-15, "with_the_methods'_highest_and_lowest_ionisation_energies": [2.6e-15, 3.3e-15]}, "kT = 3 eV": {"value": 1.1e-14, "with_the_methods'_highest_and_lowest_ionisation_energies": [1e-14, 1.2e-14]}, "kT = 5 eV": {"value": 3.6e-14, "with_the_methods'_highest_and_lowest_ionisation_energies": [3.5e-14, 3.9e-14]}, "kT = 10 eV": {"value": 1.1e-13, "with_the_methods'_highest_and_lowest_ionisation_energies": [1.1e-13, 1.2e-13]}}, "on_G₀W₀'s_levels": {"G₀W₀_levels_[binding_eV,kinetic_eV,electrons,make-up]": [[5.9, 10.3, 1, "87% Zr 5s"], [6.4, 13.7, 1, "80% Zr 5s"], [6.8, 38.7, 1, "97% Zr 4d"], [11.6, 51.9, 4, "62% O 2p"], [15.8, 55.7, 2, "54% O 2p, 22% C 2p"], [15.9, 33.9, 4, "47% C 2p, 26% O 2p"], [22.4, 46.9, 2, "36% C 2s, 31% H 1s"], [30.4, 71.1, 2, "59% O 2s"], [36.5, 41.5, 2, "100% Zr 4p"], [37.8, 41.3, 4, "95% Zr 4p"], [60.8, 27.9, 2, "99% Zr 4s", "DFT's"], [281.1, 435.6, 2, "99% C 1s", "DFT's"], [523.4, 793.8, 2, "100% O 1s", "DFT's"]], "BEB_cross_section_Å²": {"8 eV": 1.65, "10 eV": 3.2, "12 eV": 4.43, "15 eV": 6.05, "20 eV": 8.19, "30 eV": 10.6, "50 eV": 11.9, "70 eV": 11.9, "100 eV": 11.1, "200 eV": 8.51, "500 eV": 4.91, "1000 eV": 2.96}, "its_peak": {"eV": 58, "Å²": 12.0}, "BEB_rate_coefficient_for_Maxwellian_electrons_m³_per_s": {"kT = 2 eV": 3.6e-15, "kT = 3 eV": 1.3e-14, "kT = 5 eV": 4.4e-14, "kT = 10 eV": 1.3e-13}, "agreement": "Its first level, at 5.85 eV, is 3% below ωB97M-V's vertical ionisation energy without its spin–orbit shift. Its peak is 17% above that on Hartree–Fock's levels, and its rate at kT = 3 eV is 24% above theirs."}, "in_ωB97M-V": {"dipole_moment_D": 1.23, "mean_polarisability_Å³": 20.1}, "atoms_in_ωB97X-D3(BJ)_Å": "Zr 0.000 0.000 0.000; C 0.080 1.679 -2.799; O 0.043 0.951 -1.596; H -0.029 2.746 -2.586; H 1.034 1.507 -3.303; H -0.737 1.356 -3.449", "notes_on_the_results": {"doubts": ["In the reference determinant of B2GP-PLYP-D3(BJ), Zr(OMe) is a mixture of spins (⟨S²⟩ is 0.95, against 0.75 for a pure doublet), which makes B2GP-PLYP-D3(BJ) less sure."]}, "run_times": ["ωB97X-D3(BJ) relaxations of a neutral species, with its vibrations, and its single points in four functionals and with spin–orbit coupling, and its ions at that structure, its Hartree–Fock orbitals and its dipole in small fields, in PySCF (6 atoms): 907 s on 4 vCPUs (AMD EPYC).", "ωB97X-D3(BJ) single points of a neutral and its cation, with the neutral's Hartree–Fock orbitals and G0W0 levels, in PySCF (6 atoms): 24 s on 4 vCPUs (Intel Xeon)."]}